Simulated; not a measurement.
{"formula": "FeGa2(PO4)3", "space_group": "C2", "property": "surface energy and band edges", "of": {"face": "(1 0 -1)", "termination": "O, with O at 0.70 Å and GaPO2 at 1.47 Å beneath it as cut"}, "method": {"name": "r²SCAN+U (U = 2.5 eV on Fe) on a slab, with HSE06 for the band edges that are marked so", "program": "dft", "known_error": "Magnets with a gap are untested, and on ten faces of other crystals ionisation energies were on average 0.8 eV too low in r²SCAN and 0.4 eV off in HSE06, and up to 1.7 and 1.1 too low. No slab in those tests had a U."}, "notes": ["The slab was started in the crystal's magnetic order, and no other was tried at the face.", "The band edges are the crystal's own, and leave out the face's states in the gap.", "The moments are sizes, for each element's outermost atoms, however deep those lie. Each is within a sphere whose radius is about 0.4 of its atom's shortest bond, so a change in that bond at the face changes the value by that alone.", "The cut isn't flat, but goes round some atoms.", "The cut breaks 2.9 Fe–O (1.86 Å) and 2.9 Ga–O (1.83 Å) bonds per nm², for the two new faces together.", "With a U, the d or f electrons at a face may have several states, and no other was sought.", "The slab is bare and stoichiometric. A learned potential (PET-OMat) chose its cut and starting positions, from which r²SCAN+U relaxed it, with its middle held. A reconstruction may have been missed.", "The remaining notes are on the crystal's structure and ground state.", "In our tests on oxides, the gap in r²SCAN with a U missed measured ones by 0.5 eV on average, and was about as often too wide as too narrow.", "r²SCAN+U can choose the wrong magnetic order, or give one to a crystal that really has none."], "caution": "Some of these results are doubtful; see the notes after them.", "structure": {"cell": {"a": 8.647, "b": 4.902, "c": 11.158, "beta": 90.45}, "sites": [["Fe", "2a", 0, -0.0052, 0], ["Ga", "4c", 0.2304, 0.3174, 0.6643], ["P", "2b", 0, 0.0014, 0.5], ["P", "4c", 0.2273, 0.3177, 0.1705], ["O", "4c", 0.0491, 0.1829, 0.6058], ["O", "4c", 0.0701, 0.2051, 0.13], ["O", "4c", 0.1328, 0.816, 0.4596], ["O", "4c", 0.1599, 0.7906, 0.9345], ["O", "4c", 0.2081, 0.6635, 0.7203], ["O", "4c", 0.2055, 0.6178, 0.2061]], "relaxed_in": "r²SCAN+U (U = 2.5 eV on Fe)", "starting_structure": "a calculated one from the Materials Project", "slab": {"atoms": 180, "thickness_A": 17.2, "surface_cell": {"a": 4.9, "b": 28.13, "gamma": 90.0}}}, "values": {"surface_energy_J_per_m2": 0.73, "ionisation_energy_eV": 8.17, "electron_affinity_eV": 4.87, "ionisation_energy_hse06_eV": 9.01, "electron_affinity_hse06_eV": 4.49, "gap_at_face_eV": 2.43, "filled_surface_states_above_valence_top_eV": 0.18, "empty_surface_states_below_conduction_bottom_eV": 0.69, "tensile_surface_stress_averaged_over_directions_N_per_m": 0.1, "outer_atoms_move_out_from_slab_middle_A": {"O": -0.84}, "moment_within_spheres_of_topmost_atoms_μB": {"Fe": 3.8}, "their_moment_within_spheres_in_the_crystal_μB": {"Fe": 3.86}}, "ground_state": {"method": "r²SCAN+U", "program": "dft", "energy_above_hull_meV_per_atom": 6, "magnetic_order": "antiferromagnetic"}, "notes_on_the_results": {"notes": ["Relaxing moves O atoms by up to 1.5 Å, so the values are of a face that has rearranged, and may no longer end as it was cut."]}, "run_times": {"this_property": ["The learned potential PET-OMat, first guess at the structure, which DFT may not use (36 atoms): 10 s on 4 vCPUs (AMD EPYC).", "The learned potential PET-OMat, screening and relaxations of candidate slabs, 10 runs: from 9 s (at most 96 atoms) to 13 min (at most 200 atoms, 10 faces) on 16 vCPUs, summing to 38 min.", "r²SCAN+U single point, 16 runs (spin-polarised): from 20 s (36 atoms, 30 k-points) to 9.2 min (216 atoms, 6 k-points, cell with vacuum) on 16 vCPUs (AMD EPYC), summing to 46 min.", "r²SCAN+U single point, 2 runs (spin-polarised, cell with vacuum): 15 min (288 atoms, 21 k-points) and 31 min (216 atoms, 24 k-points) on 32 vCPUs.", "r²SCAN+U relaxation in a fixed cell, 5 runs (spin-polarised, cell with vacuum): from 2.8 min (108 atoms, 4 k-points, 9 steps) to 9.1 min (108 atoms, 4 k-points, 23 steps) on 16 vCPUs (AMD EPYC), summing to 26 min.", "r²SCAN+U single point with band energies, 3 runs (spin-polarised): from 12 s (36 atoms, 15 k-points, bands at 1 k-point) to 10 min (180 atoms, 6 k-points, bands at 13 k-points, cell with vacuum) on 16 vCPUs (AMD EPYC), summing to 20 min.", "HSE06 single point with band energies (36 atoms, 15 k-points, bands at 4 k-points, spin-polarised): 94 s on 16 vCPUs (AMD EPYC).", "HSE06 single point, 2 runs (108 atoms, spin-polarised, cell with vacuum): 12 min (3 k-points) and 17 min (4 k-points) on 16 vCPUs (AMD EPYC).", "Together these used 67 vCPU-hours.", "These runs were for 5 cuts of its faces together."]}}